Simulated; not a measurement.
{"formula": "LaS2", "space_group": "Pnma", "property": "point defect", "of": {"defect": "Cl on S's site", "site": ["S", "8d", 0.1255, 0.5672, 0.2378]}, "method": {"name": "r²SCAN supercell at one k-point, searched from several starting structures in PBEsol, corrected for its size, and set against HSE06's band edges", "program": "VASP 6.6.1, with our DFT code for the band edges and the permittivity, and pydefect 0.10.1 for the correction"}, "notes": ["Charges from +1 to −1 were calculated, in a supercell of 96 atoms whose images lie 11.7 Å apart. There, at one mean-value k-point, away from Γ, VASP relaxed twelve defect structures with PBEsol, and then, with r²SCAN, the best at each charge that the defect held. A relaxation stops, often at its first step in the second functional, once it is predicted to gain under 4 meV more in the first or 8 meV in the second, and that gain is counted. One that runs out of steps may have up to 50 meV left. The size correction (after Kumagai and Oba) uses a static permittivity of 16.3 to 19.6 by axis. Of three sites it is on the one that is lowest at a charge of +1, by 0.01 and 0.23 eV in PBEsol. Its other charges were started only there, and on another site its levels may differ.", "Only the nearest neighbours are listed, so longer bonds may be left out."], "caution": "Some of these results are doubtful; see the notes after them.", "values": {"host_band_gap_eV": 1.3, "stable_charges": [1, 0], "transition_levels": [{"charges": "+1/0", "above_valence_band_eV": 1.29, "below_conduction_band_eV": 0.02, "kind": "shallow donor"}], "formation_energy_with_fermi_level_at_valence_band_top_eV": {"+1": -0.14, "0": 1.14}, "formation_energy_with_fermi_level_in_mid_gap_eV": 0.51, "growth_for_these_energies": {"favours_the_defect": "most", "chemical_potentials_from_elements_at_0_K_eV": {"Cl": -1.71, "S": -0.2}, "in_equilibrium_with": ["solid LaSCl (structure by analogy)"]}}, "structure": {"cell": {"a": 8.185, "b": 16.42, "c": 4.165}, "sites": [["La", "8d", 0.1301, 0.1116, 0.2161], ["S", "4c", 0.0995, 0.25, 0.6591], ["S", "4c", 0.3939, 0.25, 0.1432], ["S", "8d", 0.1255, 0.5672, 0.2378]], "relaxed_in": "r²SCAN", "starting_structure": "a calculated one from the Materials Project"}, "ground_state": {"method": "r²SCAN", "program": "our DFT code", "energy_above_hull_meV_per_atom": 0, "magnetic_order": "none"}, "notes_on_the_results": {"notes": ["Aligned by the mean electrostatic potential, HSE06's valence-band top lies 0.34 eV below r²SCAN's, and its conduction-band bottom 0.03 eV above r²SCAN's, whose gap is 0.93 eV with the supercell's settings. Unless it is said below, a deep level stays put while those edges move, so its depth changes by that edge's shift.", "The level (+1/0) is shallow: no deeper state of its electron was found by a search that began in PBEsol, and a hydrogen-like model with a calculated band mass of 0.44 free-electron masses binds it by roughly 0.018 eV.", "At a charge of +1, it has 5 La at 3.01 to 3.31 Å and 5 S at 3.43 to 3.60 Å, where S had 5 La at 2.91 to 3.18 Å and 5 S at 3.45 to 3.65 Å.", "Much of the conduction-band bottom lies on La, whose 4f levels r²SCAN misplaces, so the defect's levels are less sure than usual. At a charge of −1 the extra electrons spread widely from each of the search's usual starting structures that settled in PBEsol, whose conduction band lies too low. So four distorted starting structures were relaxed again at a k-point where that band lies 0.80 eV higher. None gave a settled structure with those electrons localised in the gap. A DX centre isn't ruled out.", "Cl₂ is taken as no richer than at 1000 K and 1 bar, and all else is at 0 K. With the Fermi level less than 0.14 eV above the valence-band top its energy is below zero, so it would form until it had pushed the Fermi level back.", "The remaining notes are on the crystal's structure and ground state.", "The crystal's relaxation began in space group Pna2_1 with 24 atoms in the primitive cell, and ended within 0.03 Å of the higher symmetry of space group Pnma.", "At its size, the gap in r²SCAN is typically 20 to 40% too narrow, by our tests, and can be under half the real one."], "on_the_method": {"known_error": "Twenty donors' levels were 0.15 eV from measured ones on average, but the seven deeper than 0.1 eV were 0.4 off and the worst 1.4; formation energies were 0.5 eV off for Schottky and Frenkel pairs, nearly all in halides, and a like calculation of neutral oxygen vacancies was 0.8 eV off."}}, "run_times": {"this_property": ["Our DFT code, r²SCAN single point (24 atoms, 16 k-points): 20 s on 4 vCPUs (AMD EPYC).", "Our DFT code, HSE06 single point with band energies (24 atoms, 30 k-points, bands at 1 k-point): 3.4 min on 32 vCPUs (AMD EPYC).", "Our DFT code, r²SCAN single point with band energies (24 atoms, 32 k-points, bands at 4 k-points): 36 s on 4 vCPUs (AMD EPYC).", "Our DFT code, r²SCAN DFPT Γ-point phonons, permittivity and Born charges with their ground state (24 atoms, 40 k-points, further k-points of its own for the field's response): 2.6 min on 16 vCPUs (AMD EPYC).", "pydefect, finite-size charge corrections, 11 runs: 2 to 3 s each on 4 vCPUs (AMD EPYC), summing to 25 s.", "Its runs, timed or not, include those on the perfect crystal, and any on an element, but not those behind its hull of competing phases."]}}